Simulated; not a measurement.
{"formula": "Cs2CeBi2Se6", "space_group": "C2/m", "property": "relaxed structure and formation energy", "method": {"name": "r²SCAN+rVV10", "program": "dft", "known_error": "On compounds with a large volume per atom in our tests, it missed measured formation enthalpies by 0.06 eV per atom and volumes by 1.7% on average. Its competing phases and elements may have used any of our builds. Put on one zero, their energies agreed within 0.13 meV per atom in nine of ten, but about one magnetic run in fifty ended in another state."}, "notes": ["A learned potential took the relaxation's first steps, and DFT finished it. No distortion of lower symmetry was looked for, except any that an order of spins or orbitals brings, so the crystal may be unstable against one.", "The values with spin–orbit coupling rest on a further run, with no atom moved. All the others leave it out. In our tests on four compounds of Pb, formation energies lay 0.12 eV per atom below measured enthalpies on average without the coupling, and 0.03 below with it.", "The hull is built from a list of measured and predicted phases of these elements, in the same method. Most of those were relaxed by a learned potential and then loosely by DFT, which in a few left the potential's cell as it was.", "Without spin–orbit coupling, which lowers free atoms of Tl, Pb, Bi and Po, the cohesive energy is too high.", "A label such as Se1 counts that element's sites, in the structure's order.", "The formation energy is relative to bcc Cs, fcc Ce, rhombohedral Bi and trigonal Se.", "Our list of phases has no other structure of this formula, so none was compared.", "r²SCAN leaves the 4f electron of trivalent Ce at the Fermi level, which can make an insulator a metal. A partly filled 4f shell has several states in r²SCAN, and a calculation can end in one that is up to 0.1 eV per atom above the lowest."], "caution": "Some of these results are doubtful; see the notes after them.", "values": {"formation_energy_eV_per_atom": -1.18, "energy_above_hull_meV_per_atom": 17, "cohesive_energy_eV_per_atom": 3.65, "band_gap_eV": 0.94, "gap_is_direct": true, "least_direct_gap_eV": 0.94, "density_g_per_cm3": 5.47, "volume_Å3_per_atom": 35.8, "magnetic_order": "none", "formation_energy_with_spin_orbit_eV_per_atom": -1.127, "band_gap_with_spin_orbit_eV": 0.85, "least_direct_gap_with_spin_orbit_eV": 0.87, "dimensions_of_bonding": 3, "is_polar": false, "nearest_neighbours_Å": {"Ce–Se": 2.87, "Bi–Se": 2.94, "Cs–Se": 3.59}, "neighbours": {"Cs": "6 Se (2 at 3.59, 2 at 3.60 and 2 at 3.61 Å)", "Ce": "6 Se at 2.87 Å [CeSe₆ octahedron]", "Bi": "6 Se (4 at 2.94 and 2 at 2.95 Å) [BiSe₆ octahedron, angles 85 to 93°]", "Se1": "1 Ce at 2.87 Å, 2 Bi at 2.95 Å and 2 Cs at 3.59 Å", "Se2": "1 Ce at 2.87 Å, 2 Bi at 2.94 Å and 2 Cs at 3.60 and 3.61 Å"}, "lowest_mixture_of_other_formulas": [{"formula": "Cs2Bi4Se7", "space_group": "P2_1/m", "share_of_atoms": 0.473, "formation_energy_eV_per_atom": -0.76, "structure_is_from": "the Materials Project"}, {"formula": "CsCeSe2", "space_group": "R-3m", "share_of_atoms": 0.218, "formation_energy_eV_per_atom": -2.023, "structure_is_by_analogy": true}, {"formula": "CsCe2Se6", "space_group": "Immm", "share_of_atoms": 0.164, "formation_energy_eV_per_atom": -1.599, "structure_is_by_analogy": true}, {"formula": "CsBiSe2", "space_group": "R-3m", "share_of_atoms": 0.145, "formation_energy_eV_per_atom": -0.924, "structure_is_by_analogy": true}], "energy_above_that_mixture_meV_per_atom": 17}, "structure": {"cell": {"a": 7.308, "b": 12.688, "c": 8.862, "beta": 106.58}, "sites": [["Cs", "4g", 0, 0.1694, 0], ["Ce", "2c", 0, 0, 0.5], ["Bi", "4h", 0, 0.3321, 0.5], ["Se", "4i", 0.2608, 0, 0.312], ["Se", "8j", 0.2285, 0.1624, 0.6891]], "relaxed_in": "r²SCAN+rVV10", "before_relaxation": {"source": "a calculated one from the Alexandria database", "space_group": "C2/m", "cell": {"a": 7.425, "b": 12.863, "c": 8.976, "beta": 106.67}, "sites": [["Cs", "4g", 0, 0.1693, 0], ["Ce", "2c", 0, 0, 0.5], ["Bi", "4h", 0, 0.3318, 0.5], ["Se", "4i", 0.2592, 0, 0.3148], ["Se", "8j", 0.227, 0.1627, 0.6864]]}}, "notes_on_the_results": {"notes": ["Through its 6 Se, Ce shares edges with 6 Bi. Through its 6 Se, Bi shares edges with 3 Ce and 3 Bi. That count leaves out Cs.", "The relaxed crystal is itself among the listed phases, one from Alexandria.", "No moments survive from a start with parallel spins.", "The band gap is direct, at the zone-boundary point k = (0, 0, 0.5). Here k is in the reciprocal axes of the conventional cell.", "Spin–orbit coupling narrows the gap in r²SCAN+rVV10 little, if at all. In our tests on such compounds of Pb, Bi or Po, that gap was typically 20 to 30% narrower than HSE06's, which may itself be too wide.", "Its Ce comes out tetravalent, with no moment, which is doubtful in a compound without N, O, F or Cl: in our tests Ce was trivalent in all 30 such compounds that had a gap and a measured structure, though most of their formulas ask for that. So the real crystal, if it exists, may have moments on Ce, and then a narrower gap or none, whatever the method's usual error."]}, "run_times": {"relaxation_and_ground_state": ["The learned potential PET-MAD, first guess at the structure, which DFT may not use (11 atoms): 13 s on 4 vCPUs (AMD EPYC).", "r²SCAN+rVV10 single point, 2 runs (11 atoms): 24 s (40 k-points) and 27 s (3×3×3 k-mesh, spin-polarised) on 4 vCPUs (Intel Xeon).", "r²SCAN+rVV10 single point (11 atoms, 128 k-points): 22 s on 16 vCPUs (Intel Xeon).", "r²SCAN+rVV10 relaxation, 2 runs (11 atoms): 6 s (100 k-points, 2 steps) and 18 s (48 k-points, 8 steps) on 16 vCPUs.", "r²SCAN+rVV10 single point with band energies, 2 runs (11 atoms, 80 k-points): 6 s (bands at 17 k-points) and 20 s (bands at 110 k-points) on 16 vCPUs.", "r²SCAN+rVV10+SOC single point with band energies (11 atoms, 40 k-points, bands at 8 k-points): 9 s on 16 vCPUs (AMD EPYC).", "Together these used 26 vCPU-minutes."]}}